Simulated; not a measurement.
{"formula": "MgHgSe2", "space_group": "R3m", "property": "effective masses", "method": {"name": "r²SCAN+rVV10 without spin–orbit coupling or phonons, as the bare bands' conductivity masses, averaged over each edge's carriers at 300 K", "program": "The DFT code and BoltzTraP2 26.3.1", "known_error": "In our tests against HSE06 with spin–orbit coupling, r²SCAN's mean masses were 8% off for the electrons of 12 semiconductors and 13% off for the holes of nine, which were mostly too light."}, "notes": ["A carrier's mass is the harmonic mean over directions.", "The distance to the next band is the least at one k-point, among the states within 0.1 eV of the edge.", "Spin–orbit coupling on its heavy atoms can change the masses markedly.", "Spin–orbit coupling splits a degenerate valence top, and can make the holes' density-of-states mass lighter.", "The remaining notes are on the crystal's structure and ground state.", "Without spin–orbit coupling, a narrow gap in r²SCAN+rVV10 of a compound of Sb, Te, Hg or Tl can be too wide as well as too narrow."], "structure": {"cell": {"a": 4.283, "c": 20.75}, "sites": [["Mg", "3a", 0, 0, 0], ["Hg", "3a", 0, 0, 0.4967], ["Se", "3a", 0, 0, 0.3685], ["Se", "3a", 0, 0, 0.8761]], "relaxed_in": "r²SCAN+rVV10", "starting_structure": "a calculated one from the Alexandria database"}, "values": {"electron_mass_mₑ": 0.088, "electron_masses_by_direction_mₑ": {"in the ab plane": 0.076, "along c": 0.13}, "electron_density_of_states_mass_mₑ": 0.084, "effective_density_of_conduction_states_at_300_K_per_cm3": 6.1e+17, "conduction_bottom_at": "Γ", "distance_to_the_next_conduction_band_eV": 2.53, "hole_mass_mₑ": 0.68, "hole_masses_by_direction_mₑ": {"in the ab plane": 0.48, "along c": 3.9}, "hole_density_of_states_mass_mₑ": 1.7, "effective_density_of_valence_states_at_300_K_per_cm3": 5.4e+19, "valence_top_at": "Γ", "distance_to_the_next_valence_band_eV": 0.0}, "ground_state": {"method": "r²SCAN+rVV10", "program": "dft", "energy_above_hull_meV_per_atom": 36, "magnetic_order": "none"}, "notes_on_the_results": {"notes": ["Two bands meet at the valence top."]}, "run_times": {"this_property": ["r²SCAN+rVV10 single point with band energies, 6 runs (4 atoms, 242 k-points): from 9 s (bands at 58 k-points) to 28 s (bands at 320 k-points) on 4 vCPUs (AMD EPYC), summing to 2.0 min.", "BoltzTraP2, band interpolation and Boltzmann transport (4 atoms, 4 bands, 580 irreducible k-points): 26 s on 4 vCPUs (Intel Xeon).", "Together these used 9.6 vCPU-minutes."]}}